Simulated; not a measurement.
{"formula": "La7Y2", "space_group": "P-62m", "property": "orbital make-up of the electronic states", "method": {"name": "r²SCAN, with Löwdin's projections of the states", "program": "our DFT code", "known_error": "In our tests on 61 crystals, our DFT code and VASP agreed within 0.05 eV on a centre and 1 point on a share nine times in ten, but another choice of orbitals often changes a share by 10 to 60% of itself, and typically moves a centre by 0.1 eV, or by 0.3 for an early metal's d and 0.7 for a metal's p."}, "notes": ["Our DFT code projects the states on free atoms' orbitals, made orthogonal by Löwdin's method, and our own script averages over energy, so counts and shares are approximate."], "caution": "Some of these results are doubtful; see the notes after them.", "values": {"filled_shells": null, "shares_at_the_fermi_level_percent": null}, "structure": {"cell": {"a": 10.255, "c": 3.667}, "sites": [["La", "1a", 0, 0, 0], ["La", "3f", 0.3649, 0, 0], ["La", "3g", 0.6951, 0, 0.5], ["Y", "2d", "1/3", "2/3", 0.5]], "relaxed_in": "r²SCAN", "starting_structure": "a calculated one from the Alexandria database"}, "ground_state": {"method": "r²SCAN", "program": "our DFT code", "energy_above_hull_meV_per_atom": 36, "magnetic_order": "ferrimagnetic", "kind_of_order_is_decided_in_this_method": false}, "notes_on_the_results": {"notes": ["A run for this analysis departs from the ground state's: a moment differs by 0.27 μB. So one of the two isn't converged, or they are in different states. For that reason its figures, which follow, don't count as the crystal's values. Filled states per atom, of the shells that this analysis covers, with their centre, and in brackets their mean energies around the 10% and the 90% mark: La 5d, 2.3 electrons at −0.89 eV (−1.69 to −0.19); La 4f, 0.1 electrons at −0.52 eV (−1.25 to −0.06); Y 4d, 1.8 electrons at −0.75 eV (−1.55 to −0.11). Energies are from the Fermi level, and states are counted down to −12 eV, or −17 for La 5d and Y 4d. A shell may have gaps between its marks, and a little weight in a distant band can pull either one far out. The d shells of La and Y are wide enough to take in part of their neighbours' states, so their counts can be too high. The f shell of La is empty in the free atom, so what is counted in it is mixed in from other states, and depends much on the projection.", "A run for this analysis departs from the ground state's: a moment differs by 0.27 μB. So one of the two isn't converged, or they are in different states. For that reason its figures, which follow, don't count as the crystal's values. States at the Fermi level, per eV and per atom of each element: La 5d 0.998, La 4f 0.113 and Y 4d 1.251. So the states there are 61% La 5d, 7% La 4f, 22% Y 4d and 11% in other orbitals. The d shells of La and Y are wide enough to take in part of their neighbours' states, so their shares can be too high. The f shell of La is empty in the free atom, so its share depends much on the projection. All the states, of both spins, per eV and atom: 1.276 at the Fermi level. Below it they average 1.467 over 0.3 eV and 1.537 over 1.5 eV, and above it 1.583 and 1.734. Within 1.5 eV of the Fermi level, and averaged over about 0.1 eV, that density is highest (2.22) at the upper end of that range. It is lowest (1.24) at the lower end of that range.", "The remaining notes are on the crystal's structure and ground state.", "Another structure of this formula, one from Alexandria in space group P-31m, lies 19 meV per atom below the crystal.", "The magnetic order is undecided, since most of the net moment is that of La spins, alone or in chains or layers, on which the other spins' couplings largely cancel, and no order was obtained that differs only in that these alternate. DFT often gives a metal weak moments that the real one lacks, so this one's may not be real.", "In its magnetic order, a distortion shifts atoms by up to 0.03 Å, which is averaged out in the structure that is given."]}, "run_times": {"this_property": ["Our DFT code, r²SCAN single point with density of states, 4 runs (9 atoms, 1,152-point k-mesh for the density of states, spin-polarised): from 5.9 min (540 k-points) to 12 min (160 k-points) on 16 vCPUs, summing to 36 min."]}}